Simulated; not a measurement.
{"material": "amorphous Ta₀.₈Ga₀.₂O₂.₃ on 4H-SiC", "family": "amorphous insulators on GaN and silicon carbide", "design": {"channel": "4H-SiC", "host": "Ta", "guest": "Ga", "share": 0.2, "nitrogen": 0}, "what": "one periodic stack of amorphous Ta₀.₈Ga₀.₂O₂.₃ and 4H-SiC(0001), with two interfaces", "formula": "Ga6Ta24C120H24O81Si120", "method": "Quenched from the melt with the learned potential PET-MAD, and partly relaxed in r²SCAN with the channel's inner planes held. The barriers use this stack's line-up, HSE06 edges for the channel, and dielectric-dependent PBE0 edges for the vibrating glass. The channel is two mirrored halves, whose backs are capped with hydrogen and face each other across a gap.", "check_against_measurements": {"summary": "Barriers for holes were compared with 18 photoemission values from three groups, mostly of simple oxides on GaN. A change of insulator within one group's values was 0.63 eV off, against 1.03 eV for predicting no change, but among the metal oxides alone it was hardly better than predicting no change. Barriers for electrons failed the same check (1.6 eV off, no better than no change), and oxynitrides, the interface's own dipole and the other properties are unchecked.", "properties": {"barrier for holes": {"bar": "missed, with an error in a change of 0.63 eV, where 0.5 was allowed and predicting no change gives 1.03", "least_change_taken_as_resolved": "0.65 eV"}}, "failed": {"barrier for electrons": "an error in a change of 1.63 eV, against a bar of 0.50 and 1.60 for predicting no change"}}, "known_limit": "Against 12 measured cases on GaN and SiC, ten of this method's conduction edges were within about 0.8 eV, as often high as low. MgO's was about 3 eV too low, and that of an oxide of Al and Ti 1.5 eV too high. So a change in the barrier for electrons between insulators was no better than predicting none.", "caveats": ["By our own rule, a cell is partly crystallised if its cations' strongest Bragg peak is over half a perfect crystal's. Glassy ones have 0.15 to 0.4 of it, and some lie between.", "The hybrid's gaps of these glasses can miss those of real films by about 2 eV either way. Silica's is 9.9 eV against a measured 8.9 (Afanas'ev and Stesmans, 2000), and MgO's barriers on GaN are 2.3 eV for holes and 0.1 for electrons, against a measured 1.2 and 2.8 (Supardan and colleagues, 2019)."], "quench_ps": 13.8, "partly_crystallised": false, "strongest_bragg_peak_of_the_cations": 0.249, "barriers_ev": {"electrons": 0.385, "holes": 2.257}, "r2scan_gap_at_one_k_point_ev": 2.499, "largest_force_left_ev_angstrom": 0.332, "structure_from_learned_potential": {"lattice_angstrom": [[9.228, 5.328, 0.0], [-9.228, 5.328, 0.0], [0.0, 0.0, 45.54]], "sites_fractional": [["Si", 0.9961, 0.5007, 0.6027], ["Si", 0.1648, 0.8363, 0.5988], ["Si", 0.9996, 0.0021, 0.6019], ["Si", 0.1684, 0.3375, 0.6028], ["Si", 0.3291, 0.6713, 0.6019], ["Si", 0.3321, 0.1679, 0.6011], ["Si", 0.4987, 0.5038, 0.601], ["Si", 0.6707, 0.8361, 0.6028], ["Si", 0.4932, 0.9991, 0.603], ["Si", 0.662, 0.3318, 0.6017], ["Si", 0.83, 0.6639, 0.6036], ["Si", 0.8309, 0.1667, 0.6022], ["C", 0.1633, 0.667, 0.5872], ["C", 0.3326, 0.0023, 0.5865], ["C", 0.165, 0.1684, 0.5884], ["C", 0.3321, 0.5046, 0.588], ["C", 0.5008, 0.8353, 0.5895], ["C", 0.4983, 0.3363, 0.5875], ["C", 0.6678, 0.669, 0.5884], ["C", 0.8333, 0.002, 0.588], ["C", 0.6635, 0.1649, 0.5887], ["C", 0.8298, 0.4997, 0.5884], ["C", 0.9945, 0.8329, 0.5884], ["C", 0.9985, 0.3339, 0.5891], ["Si", 0.1661, 0.6661, 0.5463], ["Si", 0.3338, 0.0007, 0.546], ["Si", 0.1662, 0.167, 0.5468], ["Si", 0.3329, 0.5009, 0.5466], ["Si", 0.5003, 0.8337, 0.5472], ["Si", 0.4998, 0.334, 0.5464], ["Si", 0.6672, 0.6672, 0.5468], ["Si", 0.8332, 0.0003, 0.5466], ["Si", 0.666, 0.1661, 0.5469], ["Si", 0.8326, 0.5001, 0.5469], ["Si", 0.9982, 0.833, 0.5466], ["Si", 0.9997, 0.3333, 0.5471], ["C", 0.1667, 0.5, 0.5328], ["C", 0.3333, 0.8333, 0.5328], ["C", 0.1667, 1.0, 0.5328], ["C", 0.3333, 0.3333, 0.5328], ["C", 0.5, 0.6667, 0.5328], ["C", 0.5, 0.1667, 0.5328], ["C", 0.6667, 0.5, 0.5328], ["C", 0.8333, 0.8333, 0.5328], ["C", 0.6667, 1.0, 0.5328], ["C", 0.8333, 0.3333, 0.5328], ["C", 0.0, 0.6667, 0.5328], ["C", 0.0, 0.1667, 0.5328], ["Si", 0.1667, 0.5, 0.4912], ["Si", 0.3333, 0.8333, 0.4912], ["Si", 0.1667, 1.0, 0.4912], ["Si", 0.3333, 0.3333, 0.4912], ["Si", 0.5, 0.6667, 0.4912], ["Si", 0.5, 0.1667, 0.4912], ["Si", 0.6667, 0.5, 0.4912], ["Si", 0.8333, 0.8333, 0.4912], ["Si", 0.6667, 1.0, 0.4912], ["Si", 0.8333, 0.3333, 0.4912], ["Si", 0.0, 0.6667, 0.4912], ["Si", 0.0, 0.1667, 0.4912], ["C", 0.1667, 0.6667, 0.4773], ["C", 0.3333, 0.0, 0.4773], ["C", 0.1667, 0.1667, 0.4773], ["C", 0.3333, 0.5, 0.4773], ["C", 0.5, 0.8333, 0.4773], ["C", 0.5, 0.3333, 0.4773], ["C", 0.6667, 0.6667, 0.4773], ["C", 0.8333, 0.0, 0.4773], ["C", 0.6667, 0.1667, 0.4773], ["C", 0.8333, 0.5, 0.4773], ["C", 0.0, 0.8333, 0.4773], ["C", 0.0, 0.3333, 0.4773], ["Si", 0.1667, 0.6667, 0.4359], ["Si", 0.3333, 0.0, 0.4359], ["Si", 0.1667, 0.1667, 0.4359], ["Si", 0.3333, 0.5, 0.4359], ["Si", 0.5, 0.8333, 0.4359], ["Si", 0.5, 0.3333, 0.4359], ["Si", 0.6667, 0.6667, 0.4359], ["Si", 0.8333, 0.0, 0.4359], ["Si", 0.6667, 0.1667, 0.4359], ["Si", 0.8333, 0.5, 0.4359], ["Si", 0.0, 0.8333, 0.4359], ["Si", 0.0, 0.3333, 0.4359], ["C", 1.0, 0.5, 0.4222], ["C", 0.1667, 0.8333, 0.4222], ["C", 0.0, 0.0, 0.4222], ["C", 0.1667, 0.3333, 0.4222], ["C", 0.3333, 0.6667, 0.4222], ["C", 0.3333, 0.1667, 0.4222], ["C", 0.5, 0.5, 0.4222], ["C", 0.6667, 0.8333, 0.4222], ["C", 0.5, 1.0, 0.4222], ["C", 0.6667, 0.3333, 0.4222], ["C", 0.8333, 0.6667, 0.4222], ["C", 0.8333, 0.1667, 0.4222], ["Si", 1.0, 0.5, 0.3806], ["Si", 0.1667, 0.8333, 0.3806], ["Si", 0.0, 0.0, 0.3806], ["Si", 0.1667, 0.3333, 0.3806], ["Si", 0.3333, 0.6667, 0.3806], ["Si", 0.3333, 0.1667, 0.3806], ["Si", 0.5, 0.5, 0.3806], ["Si", 0.6667, 0.8333, 0.3806], ["Si", 0.5, 1.0, 0.3806], ["Si", 0.6667, 0.3333, 0.3806], ["Si", 0.8333, 0.6667, 0.3806], ["Si", 0.8333, 0.1667, 0.3806], ["C", 0.1667, 0.6667, 0.3668], ["C", 0.3333, 0.0, 0.3668], ["C", 0.1667, 0.1667, 0.3668], ["C", 0.3333, 0.5, 0.3668], ["C", 0.5, 0.8333, 0.3668], ["C", 0.5, 0.3333, 0.3668], ["C", 0.6667, 0.6667, 0.3668], ["C", 0.8333, 0.0, 0.3668], ["C", 0.6667, 0.1667, 0.3668], ["C", 0.8333, 0.5, 0.3668], ["C", 0.0, 0.8333, 0.3668], ["C", 0.0, 0.3333, 0.3668], ["H", 0.1667, 0.6667, 0.3433], ["H", 0.3333, 0.0, 0.3433], ["H", 0.1667, 0.1667, 0.3433], ["H", 0.3333, 0.5, 0.3433], ["H", 0.5, 0.8333, 0.3433], ["H", 0.5, 0.3333, 0.3433], ["H", 0.6667, 0.6667, 0.3433], ["H", 0.8333, 0.0, 0.3433], ["H", 0.6667, 0.1667, 0.3433], ["H", 0.8333, 0.5, 0.3433], ["H", 0.0, 0.8333, 0.3433], ["H", 0.0, 0.3333, 0.3433], ["Si", 0.0012, 0.5069, 0.0004], ["Si", 0.1627, 0.836, 0.9997], ["Si", 0.002, 0.0104, 0.9987], ["Si", 0.1689, 0.3426, 0.9999], ["Si", 0.334, 0.671, 0.0004], ["Si", 0.334, 0.1733, 0.9989], ["Si", 0.508, 0.5021, 0.9984], ["Si", 0.6736, 0.8398, 0.9981], ["Si", 0.4997, 0.0032, 0.001], ["Si", 0.6682, 0.3354, 0.0018], ["Si", 0.8352, 0.6712, 0.0022], ["Si", 0.8332, 0.1729, 0.0002], ["C", 0.1679, 0.6719, 0.0143], ["C", 0.332, 0.0034, 0.0126], ["C", 0.1682, 0.1739, 0.0133], ["C", 0.3392, 0.505, 0.0127], ["C", 0.5034, 0.8369, 0.0126], ["C", 0.5012, 0.3355, 0.014], ["C", 0.6674, 0.6712, 0.0134], ["C", 0.8353, 0.0064, 0.0132], ["C", 0.6665, 0.1685, 0.0149], ["C", 0.8344, 0.5029, 0.0147], ["C", 0.0006, 0.8418, 0.014], ["C", 0.001, 0.339, 0.0135], ["Si", 0.1667, 0.6676, 0.0554], ["Si", 0.3328, 0.0006, 0.0548], ["Si", 0.1668, 0.1678, 0.0549], ["Si", 0.3347, 0.5006, 0.0548], ["Si", 0.5009, 0.8338, 0.0549], ["Si", 0.4998, 0.3337, 0.0553], ["Si", 0.6662, 0.6675, 0.055], ["Si", 0.8338, 0.0009, 0.0549], ["Si", 0.6666, 0.1667, 0.0558], ["Si", 0.8337, 0.5003, 0.0558], ["Si", 0.0003, 0.8354, 0.0553], ["Si", 0.0002, 0.3341, 0.0552], ["C", 0.1667, 0.5, 0.069], ["C", 0.3333, 0.8333, 0.069], ["C", 0.1667, 1.0, 0.069], ["C", 0.3333, 0.3333, 0.069], ["C", 0.5, 0.6667, 0.069], ["C", 0.5, 0.1667, 0.069], ["C", 0.6667, 0.5, 0.069], ["C", 0.8333, 0.8333, 0.069], ["C", 0.6667, 1.0, 0.069], ["C", 0.8333, 0.3333, 0.069], ["C", 0.0, 0.6667, 0.069], ["C", 0.0, 0.1667, 0.069], ["Si", 0.1667, 0.5, 0.1106], ["Si", 0.3333, 0.8333, 0.1106], ["Si", 0.1667, 1.0, 0.1106], ["Si", 0.3333, 0.3333, 0.1106], ["Si", 0.5, 0.6667, 0.1106], ["Si", 0.5, 0.1667, 0.1106], ["Si", 0.6667, 0.5, 0.1106], ["Si", 0.8333, 0.8333, 0.1106], ["Si", 0.6667, 1.0, 0.1106], ["Si", 0.8333, 0.3333, 0.1106], ["Si", 0.0, 0.6667, 0.1106], ["Si", 0.0, 0.1667, 0.1106], ["C", 0.1667, 0.6667, 0.1244], ["C", 0.3333, 0.0, 0.1244], ["C", 0.1667, 0.1667, 0.1244], ["C", 0.3333, 0.5, 0.1244], ["C", 0.5, 0.8333, 0.1244], ["C", 0.5, 0.3333, 0.1244], ["C", 0.6667, 0.6667, 0.1244], ["C", 0.8333, 0.0, 0.1244], ["C", 0.6667, 0.1667, 0.1244], ["C", 0.8333, 0.5, 0.1244], ["C", 0.0, 0.8333, 0.1244], ["C", 0.0, 0.3333, 0.1244], ["Si", 0.1667, 0.6667, 0.1659], ["Si", 0.3333, 0.0, 0.1659], ["Si", 0.1667, 0.1667, 0.1659], ["Si", 0.3333, 0.5, 0.1659], ["Si", 0.5, 0.8333, 0.1659], ["Si", 0.5, 0.3333, 0.1659], ["Si", 0.6667, 0.6667, 0.1659], ["Si", 0.8333, 0.0, 0.1659], ["Si", 0.6667, 0.1667, 0.1659], ["Si", 0.8333, 0.5, 0.1659], ["Si", 0.0, 0.8333, 0.1659], ["Si", 0.0, 0.3333, 0.1659], ["C", 1.0, 0.5, 0.1796], ["C", 0.1667, 0.8333, 0.1796], ["C", 0.0, 0.0, 0.1796], ["C", 0.1667, 0.3333, 0.1796], ["C", 0.3333, 0.6667, 0.1796], ["C", 0.3333, 0.1667, 0.1796], ["C", 0.5, 0.5, 0.1796], ["C", 0.6667, 0.8333, 0.1796], ["C", 0.5, 1.0, 0.1796], ["C", 0.6667, 0.3333, 0.1796], ["C", 0.8333, 0.6667, 0.1796], ["C", 0.8333, 0.1667, 0.1796], ["Si", 1.0, 0.5, 0.2212], ["Si", 0.1667, 0.8333, 0.2212], ["Si", 0.0, 0.0, 0.2212], ["Si", 0.1667, 0.3333, 0.2212], ["Si", 0.3333, 0.6667, 0.2212], ["Si", 0.3333, 0.1667, 0.2212], ["Si", 0.5, 0.5, 0.2212], ["Si", 0.6667, 0.8333, 0.2212], ["Si", 0.5, 1.0, 0.2212], ["Si", 0.6667, 0.3333, 0.2212], ["Si", 0.8333, 0.6667, 0.2212], ["Si", 0.8333, 0.1667, 0.2212], ["C", 0.1667, 0.6667, 0.235], ["C", 0.3333, 0.0, 0.235], ["C", 0.1667, 0.1667, 0.235], ["C", 0.3333, 0.5, 0.235], ["C", 0.5, 0.8333, 0.235], ["C", 0.5, 0.3333, 0.235], ["C", 0.6667, 0.6667, 0.235], ["C", 0.8333, 0.0, 0.235], ["C", 0.6667, 0.1667, 0.235], ["C", 0.8333, 0.5, 0.235], ["C", 0.0, 0.8333, 0.235], ["C", 0.0, 0.3333, 0.235], ["H", 0.1667, 0.6667, 0.2585], ["H", 0.3333, 0.0, 0.2585], ["H", 0.1667, 0.1667, 0.2585], ["H", 0.3333, 0.5, 0.2585], ["H", 0.5, 0.8333, 0.2585], ["H", 0.5, 0.3333, 0.2585], ["H", 0.6667, 0.6667, 0.2585], ["H", 0.8333, 0.0, 0.2585], ["H", 0.6667, 0.1667, 0.2585], ["H", 0.8333, 0.5, 0.2585], ["H", 0.0, 0.8333, 0.2585], ["H", 0.0, 0.3333, 0.2585], ["O", 0.1996, 0.2408, 0.9077], ["Ta", 0.1019, 0.577, 0.77], ["O", 0.827, 0.1487, 0.6387], ["O", 0.6772, 0.0118, 0.9142], ["O", 0.5692, 0.3602, 0.7469], ["O", 0.0603, 0.9343, 0.7839], ["O", 0.6672, 0.3247, 0.9658], ["O", 0.4818, 0.6421, 0.6814], ["O", 0.3178, 0.0084, 0.6832], ["O", 0.3525, 0.0378, 0.7434], ["O", 0.3101, 0.5388, 0.9104], ["Ta", 0.4081, 0.6617, 0.7192], ["O", 0.3968, 0.8256, 0.7018], ["O", 0.2491, 0.2847, 0.8489], ["O", 0.3415, 0.1697, 0.6363], ["Ta", 0.1516, 0.3263, 0.7201], ["O", 0.4805, 0.5455, 0.8542], ["O", 0.223, 0.4897, 0.6939], ["O", 0.4985, 0.5221, 0.637], ["Ta", 0.129, 0.3264, 0.8241], ["O", 0.8168, 0.18, 0.9642], ["O", 0.9671, 0.8629, 0.8359], ["O", 0.812, 0.4534, 0.6951], ["Ta", 0.6114, 0.4188, 0.9322], ["O", 0.6705, 0.3015, 0.7944], ["O", 0.0185, 0.1896, 0.6917], ["Ga", 0.4832, 0.014, 0.7175], ["Ta", 0.5088, 0.6087, 0.817], ["O", 0.1226, 0.663, 0.9165], ["O", 0.1683, 0.3531, 0.9632], ["Ta", 0.3837, 0.349, 0.7668], ["O", 0.3668, 0.1926, 0.7878], ["Ta", 0.5165, 0.1428, 0.7759], ["Ta", 0.7501, 0.4992, 0.7785], ["O", 0.5608, 0.4952, 0.7906], ["Ta", 0.1749, 0.5388, 0.9365], ["O", 0.575, 0.2308, 0.9177], ["O", 0.2855, 0.6481, 0.7521], ["O", 0.1714, 0.465, 0.8611], ["Ta", 0.9815, 0.7009, 0.9368], ["O", 0.1355, 0.8226, 0.9642], ["Ta", 0.7878, 0.8114, 0.73], ["O", 0.0102, 0.5209, 0.9644], ["Ta", 0.9764, 0.4089, 0.8758], ["O", 0.6018, 0.0711, 0.7506], ["O", 0.1424, 0.718, 0.803], ["Ta", 0.3932, 0.8667, 0.8357], ["O", 0.6957, 0.7553, 0.8129], ["O", 0.0084, 0.0349, 0.9625], ["O", 0.1666, 0.8407, 0.634], ["Ga", 0.6532, 0.6711, 0.6609], ["O", 0.5979, 0.1421, 0.6902], ["O", 0.1857, 0.3524, 0.6382], ["O", 0.7786, 0.6547, 0.7522], ["O", 0.0297, 0.1493, 0.8048], ["Ta", 0.1397, 0.9346, 0.7484], ["Ga", 0.9217, 0.5711, 0.6667], ["O", 0.0661, 0.3858, 0.7456], ["O", 0.3161, 0.6616, 0.9647], ["Ta", 0.8858, 0.0511, 0.665], ["O", 0.5068, 0.0113, 0.9645], ["O", 0.4477, 0.9996, 0.8057], ["O", 0.9483, 0.8373, 0.919], ["O", 0.2056, 0.2062, 0.7443], ["O", 0.224, 0.8393, 0.8538], ["O", 0.7765, 0.2537, 0.8798], ["Ta", 0.3213, 0.4008, 0.8842], ["O", 0.4669, 0.9907, 0.6385], ["O", 0.3176, 0.6767, 0.6386], ["O", 0.9961, 0.9138, 0.7215], ["Ta", 0.788, 0.8841, 0.9232], ["O", 0.3117, 0.43, 0.7966], ["O", 0.1031, 0.7042, 0.6827], ["O", 0.5352, 0.4925, 0.9628], ["O", 0.9017, 0.4887, 0.7601], ["Ga", 0.3236, 0.5159, 0.657], ["O", 0.6438, 0.3131, 0.6372], ["O", 0.4027, 0.7128, 0.8185], ["O", 0.7804, 0.0048, 0.8299], ["Ga", 0.1737, 0.1898, 0.9458], ["O", 0.6587, 0.7284, 0.9067], ["Ta", 0.4913, 0.1936, 0.6646], ["O", 0.8406, 0.6655, 0.9669], ["O", 0.0132, 0.3787, 0.914], ["O", 0.0814, 0.4537, 0.8026], ["O", 0.8172, 0.6516, 0.6405], ["O", 0.583, 0.7578, 0.7377], ["Ta", 0.2758, 0.8329, 0.6658], ["O", 0.9879, 0.5007, 0.6377], ["O", 0.8012, 0.5309, 0.9191], ["O", 0.4896, 0.4135, 0.9021], ["Ta", 0.6534, 0.1362, 0.9394], ["O", 0.6978, 0.8512, 0.9625], ["O", 0.1112, 0.7521, 0.7484], ["Ta", 0.8887, 0.9409, 0.8053], ["O", 0.328, 0.1855, 0.9632], ["O", 0.9675, 0.5742, 0.8621], ["Ga", 0.6557, 0.453, 0.709], ["O", 0.8763, 0.0153, 0.8885], ["O", 0.6976, 0.842, 0.639], ["Ta", 0.7659, 0.0733, 0.8672], ["O", 0.8538, 0.6006, 0.8112], ["O", 0.37, 0.4635, 0.7334], ["O", 0.7156, 0.6497, 0.6984], ["O", 0.4908, 0.3392, 0.687], ["O", 0.5476, 0.9573, 0.8609], ["O", 0.9944, 0.0076, 0.6387], ["Ta", 0.0287, 0.7267, 0.8341], ["O", 0.8251, 0.9258, 0.7658], ["O", 0.9499, 0.2478, 0.8496], ["O", 0.7755, 0.9198, 0.6942]]}, "structure_after_r2scan": {"lattice_angstrom": [[9.228, 5.328, 0.0], [-9.228, 5.328, 0.0], [0.0, 0.0, 45.54]], "sites_fractional": [["Si", 0.9981, 0.4972, 0.602], ["Si", 0.1669, 0.8331, 0.5992], ["Si", 0.001, 0.9985, 0.6015], ["Si", 0.1694, 0.3339, 0.6026], ["Si", 0.3308, 0.6669, 0.6019], ["Si", 0.3347, 0.1645, 0.6022], ["Si", 0.4998, 0.4993, 0.6003], ["Si", 0.6715, 0.8326, 0.6027], ["Si", 0.4949, 0.9953, 0.6027], ["Si", 0.6643, 0.3285, 0.6015], ["Si", 0.8323, 0.6601, 0.6028], ["Si", 0.8326, 0.1632, 0.6024], ["C", 0.1655, 0.6645, 0.5874], ["C", 0.3335, 0.9995, 0.5868], ["C", 0.1673, 0.1653, 0.5889], ["C", 0.3331, 0.5011, 0.5878], ["C", 0.502, 0.8315, 0.5895], ["C", 0.4997, 0.3324, 0.5878], ["C", 0.6689, 0.666, 0.5883], ["C", 0.8344, 0.9987, 0.5881], ["C", 0.6654, 0.1618, 0.5888], ["C", 0.8313, 0.496, 0.5881], ["C", 0.997, 0.8302, 0.5885], ["C", 0.9997, 0.3303, 0.589], ["Si", 0.1666, 0.6659, 0.5463], ["Si", 0.3338, 0.0004, 0.5461], ["Si", 0.1668, 0.1664, 0.5469], ["Si", 0.3329, 0.5004, 0.5465], ["Si", 0.5005, 0.833, 0.5471], ["Si", 0.4999, 0.333, 0.5465], ["Si", 0.6674, 0.6668, 0.5466], ["Si", 0.8334, 0.9998, 0.5466], ["Si", 0.6664, 0.1655, 0.5469], ["Si", 0.8327, 0.4993, 0.5467], ["Si", 0.9988, 0.8326, 0.5466], ["Si", 0.9997, 0.3325, 0.547], ["C", 0.1667, 0.5, 0.5328], ["C", 0.3333, 0.8333, 0.5328], ["C", 0.1667, 1.0, 0.5328], ["C", 0.3333, 0.3333, 0.5328], ["C", 0.5, 0.6667, 0.5328], ["C", 0.5, 0.1667, 0.5328], ["C", 0.6667, 0.5, 0.5328], ["C", 0.8333, 0.8333, 0.5328], ["C", 0.6667, 1.0, 0.5328], ["C", 0.8333, 0.3333, 0.5328], ["C", 0.0, 0.6667, 0.5328], ["C", 0.0, 0.1667, 0.5328], ["Si", 0.1667, 0.5, 0.4912], ["Si", 0.3333, 0.8333, 0.4912], ["Si", 0.1667, 1.0, 0.4912], ["Si", 0.3333, 0.3333, 0.4912], ["Si", 0.5, 0.6667, 0.4912], ["Si", 0.5, 0.1667, 0.4912], ["Si", 0.6667, 0.5, 0.4912], ["Si", 0.8333, 0.8333, 0.4912], ["Si", 0.6667, 1.0, 0.4912], ["Si", 0.8333, 0.3333, 0.4912], ["Si", 0.0, 0.6667, 0.4912], ["Si", 0.0, 0.1667, 0.4912], ["C", 0.1667, 0.6667, 0.4773], ["C", 0.3333, 0.0, 0.4773], ["C", 0.1667, 0.1667, 0.4773], ["C", 0.3333, 0.5, 0.4773], ["C", 0.5, 0.8333, 0.4773], ["C", 0.5, 0.3333, 0.4773], ["C", 0.6667, 0.6667, 0.4773], ["C", 0.8333, 0.0, 0.4773], ["C", 0.6667, 0.1667, 0.4773], ["C", 0.8333, 0.5, 0.4773], ["C", 0.0, 0.8333, 0.4773], ["C", 0.0, 0.3333, 0.4773], ["Si", 0.1667, 0.6667, 0.4359], ["Si", 0.3333, 0.0, 0.4359], ["Si", 0.1667, 0.1667, 0.4359], ["Si", 0.3333, 0.5, 0.4359], ["Si", 0.5, 0.8333, 0.4359], ["Si", 0.5, 0.3333, 0.4359], ["Si", 0.6667, 0.6667, 0.4359], ["Si", 0.8333, 0.0, 0.4359], ["Si", 0.6667, 0.1667, 0.4359], ["Si", 0.8333, 0.5, 0.4359], ["Si", 0.0, 0.8333, 0.4359], ["Si", 0.0, 0.3333, 0.4359], ["C", 1.0, 0.5, 0.4222], ["C", 0.1667, 0.8333, 0.4222], ["C", 0.0, 0.0, 0.4222], ["C", 0.1667, 0.3333, 0.4222], ["C", 0.3333, 0.6667, 0.4222], ["C", 0.3333, 0.1667, 0.4222], ["C", 0.5, 0.5, 0.4222], ["C", 0.6667, 0.8333, 0.4222], ["C", 0.5, 1.0, 0.4222], ["C", 0.6667, 0.3333, 0.4222], ["C", 0.8333, 0.6667, 0.4222], ["C", 0.8333, 0.1667, 0.4222], ["Si", 1.0, 0.5, 0.3806], ["Si", 0.1667, 0.8333, 0.3806], ["Si", 0.0, 0.0, 0.3806], ["Si", 0.1667, 0.3333, 0.3806], ["Si", 0.3333, 0.6667, 0.3806], ["Si", 0.3333, 0.1667, 0.3806], ["Si", 0.5, 0.5, 0.3806], ["Si", 0.6667, 0.8333, 0.3806], ["Si", 0.5, 1.0, 0.3806], ["Si", 0.6667, 0.3333, 0.3806], ["Si", 0.8333, 0.6667, 0.3806], ["Si", 0.8333, 0.1667, 0.3806], ["C", 0.1667, 0.6667, 0.3668], ["C", 0.3333, 0.0, 0.3668], ["C", 0.1667, 0.1667, 0.3668], ["C", 0.3333, 0.5, 0.3668], ["C", 0.5, 0.8333, 0.3668], ["C", 0.5, 0.3333, 0.3668], ["C", 0.6667, 0.6667, 0.3668], ["C", 0.8333, 0.0, 0.3668], ["C", 0.6667, 0.1667, 0.3668], ["C", 0.8333, 0.5, 0.3668], ["C", 0.0, 0.8333, 0.3668], ["C", 0.0, 0.3333, 0.3668], ["H", 0.1667, 0.6667, 0.3433], ["H", 0.3333, 0.0, 0.3433], ["H", 0.1667, 0.1667, 0.3433], ["H", 0.3333, 0.5, 0.3433], ["H", 0.5, 0.8333, 0.3433], ["H", 0.5, 0.3333, 0.3433], ["H", 0.6667, 0.6667, 0.3433], ["H", 0.8333, 0.0, 0.3433], ["H", 0.6667, 0.1667, 0.3433], ["H", 0.8333, 0.5, 0.3433], ["H", 0.0, 0.8333, 0.3433], ["H", 0.0, 0.3333, 0.3433], ["Si", 0.0017, 0.5037, 0.0004], ["Si", 0.1644, 0.8329, 0.0006], ["Si", 0.9983, 0.0021, 0.9993], ["Si", 0.1665, 0.3362, 0.0001], ["Si", 0.3325, 0.6656, 0.0001], ["Si", 0.3321, 0.168, 0.9995], ["Si", 0.5059, 0.4983, 0.9989], ["Si", 0.6715, 0.8354, 0.998], ["Si", 0.4988, 0.002, 0.0], ["Si", 0.6669, 0.335, 0.0017], ["Si", 0.835, 0.6701, 0.0007], ["Si", 0.8318, 0.1704, 0.9997], ["C", 0.1681, 0.6682, 0.0144], ["C", 0.3321, 0.0006, 0.0132], ["C", 0.1651, 0.1683, 0.0133], ["C", 0.3368, 0.5001, 0.0128], ["C", 0.5017, 0.8341, 0.0118], ["C", 0.4992, 0.3319, 0.0143], ["C", 0.6674, 0.6685, 0.0133], ["C", 0.8333, 0.0032, 0.013], ["C", 0.6658, 0.1674, 0.0144], ["C", 0.835, 0.5029, 0.014], ["C", 0.9999, 0.8372, 0.014], ["C", 0.0001, 0.3358, 0.0133], ["Si", 0.1669, 0.6668, 0.0554], ["Si", 0.3331, 0.0002, 0.055], ["Si", 0.1661, 0.1668, 0.055], ["Si", 0.3342, 0.4997, 0.0548], ["Si", 0.5006, 0.8333, 0.0545], ["Si", 0.4995, 0.3328, 0.0553], ["Si", 0.6665, 0.667, 0.0549], ["Si", 0.8332, 0.0004, 0.0548], ["Si", 0.6663, 0.1665, 0.0555], ["Si", 0.8338, 0.5006, 0.0554], ["Si", 0.9998, 0.8343, 0.0553], ["Si", 0.9999, 0.3336, 0.0551], ["C", 0.1667, 0.5, 0.069], ["C", 0.3333, 0.8333, 0.069], ["C", 0.1667, 1.0, 0.069], ["C", 0.3333, 0.3333, 0.069], ["C", 0.5, 0.6667, 0.069], ["C", 0.5, 0.1667, 0.069], ["C", 0.6667, 0.5, 0.069], ["C", 0.8333, 0.8333, 0.069], ["C", 0.6667, 1.0, 0.069], ["C", 0.8333, 0.3333, 0.069], ["C", 0.0, 0.6667, 0.069], ["C", 0.0, 0.1667, 0.069], ["Si", 0.1667, 0.5, 0.1106], ["Si", 0.3333, 0.8333, 0.1106], ["Si", 0.1667, 1.0, 0.1106], ["Si", 0.3333, 0.3333, 0.1106], ["Si", 0.5, 0.6667, 0.1106], ["Si", 0.5, 0.1667, 0.1106], ["Si", 0.6667, 0.5, 0.1106], ["Si", 0.8333, 0.8333, 0.1106], ["Si", 0.6667, 1.0, 0.1106], ["Si", 0.8333, 0.3333, 0.1106], ["Si", 0.0, 0.6667, 0.1106], ["Si", 0.0, 0.1667, 0.1106], ["C", 0.1667, 0.6667, 0.1244], ["C", 0.3333, 0.0, 0.1244], ["C", 0.1667, 0.1667, 0.1244], ["C", 0.3333, 0.5, 0.1244], ["C", 0.5, 0.8333, 0.1244], ["C", 0.5, 0.3333, 0.1244], ["C", 0.6667, 0.6667, 0.1244], ["C", 0.8333, 0.0, 0.1244], ["C", 0.6667, 0.1667, 0.1244], ["C", 0.8333, 0.5, 0.1244], ["C", 0.0, 0.8333, 0.1244], ["C", 0.0, 0.3333, 0.1244], ["Si", 0.1667, 0.6667, 0.1659], ["Si", 0.3333, 0.0, 0.1659], ["Si", 0.1667, 0.1667, 0.1659], ["Si", 0.3333, 0.5, 0.1659], ["Si", 0.5, 0.8333, 0.1659], ["Si", 0.5, 0.3333, 0.1659], ["Si", 0.6667, 0.6667, 0.1659], ["Si", 0.8333, 0.0, 0.1659], ["Si", 0.6667, 0.1667, 0.1659], ["Si", 0.8333, 0.5, 0.1659], ["Si", 0.0, 0.8333, 0.1659], ["Si", 0.0, 0.3333, 0.1659], ["C", 1.0, 0.5, 0.1796], ["C", 0.1667, 0.8333, 0.1796], ["C", 0.0, 0.0, 0.1796], ["C", 0.1667, 0.3333, 0.1796], ["C", 0.3333, 0.6667, 0.1796], ["C", 0.3333, 0.1667, 0.1796], ["C", 0.5, 0.5, 0.1796], ["C", 0.6667, 0.8333, 0.1796], ["C", 0.5, 1.0, 0.1796], ["C", 0.6667, 0.3333, 0.1796], ["C", 0.8333, 0.6667, 0.1796], ["C", 0.8333, 0.1667, 0.1796], ["Si", 1.0, 0.5, 0.2212], ["Si", 0.1667, 0.8333, 0.2212], ["Si", 0.0, 0.0, 0.2212], ["Si", 0.1667, 0.3333, 0.2212], ["Si", 0.3333, 0.6667, 0.2212], ["Si", 0.3333, 0.1667, 0.2212], ["Si", 0.5, 0.5, 0.2212], ["Si", 0.6667, 0.8333, 0.2212], ["Si", 0.5, 1.0, 0.2212], ["Si", 0.6667, 0.3333, 0.2212], ["Si", 0.8333, 0.6667, 0.2212], ["Si", 0.8333, 0.1667, 0.2212], ["C", 0.1667, 0.6667, 0.235], ["C", 0.3333, 0.0, 0.235], ["C", 0.1667, 0.1667, 0.235], ["C", 0.3333, 0.5, 0.235], ["C", 0.5, 0.8333, 0.235], ["C", 0.5, 0.3333, 0.235], ["C", 0.6667, 0.6667, 0.235], ["C", 0.8333, 0.0, 0.235], ["C", 0.6667, 0.1667, 0.235], ["C", 0.8333, 0.5, 0.235], ["C", 0.0, 0.8333, 0.235], ["C", 0.0, 0.3333, 0.235], ["H", 0.1667, 0.6667, 0.2585], ["H", 0.3333, 0.0, 0.2585], ["H", 0.1667, 0.1667, 0.2585], ["H", 0.3333, 0.5, 0.2585], ["H", 0.5, 0.8333, 0.2585], ["H", 0.5, 0.3333, 0.2585], ["H", 0.6667, 0.6667, 0.2585], ["H", 0.8333, 0.0, 0.2585], ["H", 0.6667, 0.1667, 0.2585], ["H", 0.8333, 0.5, 0.2585], ["H", 0.0, 0.8333, 0.2585], ["H", 0.0, 0.3333, 0.2585], ["O", 0.1764, 0.2065, 0.908], ["Ta", 0.0955, 0.5182, 0.7717], ["O", 0.8299, 0.1407, 0.6392], ["O", 0.6667, 0.0329, 0.9104], ["O", 0.5524, 0.2938, 0.7495], ["O", 0.0646, 0.8637, 0.7913], ["O", 0.6692, 0.3337, 0.9657], ["O", 0.4871, 0.6218, 0.6822], ["O", 0.3308, 0.9935, 0.6845], ["O", 0.3404, 0.9806, 0.7449], ["O", 0.3054, 0.5082, 0.9098], ["Ta", 0.4071, 0.6316, 0.72], ["O", 0.3939, 0.7947, 0.7022], ["O", 0.2499, 0.2355, 0.8502], ["O", 0.3496, 0.1642, 0.6377], ["Ta", 0.1589, 0.2932, 0.7194], ["O", 0.4763, 0.4981, 0.8561], ["O", 0.2305, 0.4659, 0.6949], ["O", 0.4997, 0.5137, 0.6364], ["Ta", 0.1211, 0.2652, 0.826], ["O", 0.8186, 0.179, 0.9638], ["O", 0.9481, 0.8149, 0.8406], ["O", 0.8197, 0.4345, 0.6933], ["Ta", 0.6319, 0.4454, 0.9323], ["O", 0.6682, 0.2606, 0.7965], ["O", 0.0245, 0.1665, 0.6901], ["Ga", 0.478, 0.988, 0.7157], ["Ta", 0.4974, 0.5548, 0.8184], ["O", 0.1477, 0.6553, 0.9168], ["O", 0.1605, 0.3365, 0.9629], ["Ta", 0.3787, 0.3011, 0.7671], ["O", 0.3531, 0.1397, 0.788], ["Ta", 0.5153, 0.1075, 0.7753], ["Ta", 0.7432, 0.4485, 0.7778], ["O", 0.5579, 0.4521, 0.7903], ["Ta", 0.1786, 0.5143, 0.9364], ["O", 0.6117, 0.2613, 0.9159], ["O", 0.2804, 0.603, 0.7533], ["O", 0.1705, 0.4212, 0.8602], ["Ta", 0.006, 0.6831, 0.9367], ["O", 0.1444, 0.8157, 0.9652], ["Ta", 0.788, 0.776, 0.7288], ["O", 0.0134, 0.5153, 0.9641], ["Ta", 0.9721, 0.3693, 0.8724], ["O", 0.6, 0.0434, 0.7485], ["O", 0.1566, 0.6663, 0.8042], ["Ta", 0.3816, 0.8194, 0.833], ["O", 0.6845, 0.7027, 0.8157], ["O", 0.998, 0.0098, 0.9622], ["O", 0.1703, 0.8333, 0.6346], ["Ga", 0.6563, 0.6587, 0.6591], ["O", 0.6043, 0.1202, 0.6896], ["O", 0.1875, 0.3466, 0.638], ["O", 0.7462, 0.5758, 0.7447], ["O", 0.024, 0.0904, 0.806], ["Ta", 0.1344, 0.8757, 0.7534], ["Ga", 0.9246, 0.5619, 0.6658], ["O", 0.0667, 0.3404, 0.746], ["O", 0.3144, 0.6436, 0.9643], ["Ta", 0.8801, 0.0328, 0.6645], ["O", 0.5039, 0.0148, 0.9638], ["O", 0.4482, 0.9521, 0.8034], ["O", 0.9827, 0.8264, 0.9175], ["O", 0.2066, 0.1693, 0.7431], ["O", 0.2213, 0.8178, 0.8508], ["O", 0.7711, 0.2248, 0.8689], ["Ta", 0.3123, 0.3601, 0.8848], ["O", 0.4718, 0.9845, 0.6384], ["O", 0.3226, 0.6695, 0.6392], ["O", 0.9977, 0.8647, 0.726], ["Ta", 0.8105, 0.8317, 0.9292], ["O", 0.3052, 0.3762, 0.7984], ["O", 0.1054, 0.6936, 0.6828], ["O", 0.5297, 0.4868, 0.9637], ["O", 0.895, 0.4331, 0.7606], ["Ga", 0.3278, 0.5045, 0.657], ["O", 0.6505, 0.3084, 0.6373], ["O", 0.3997, 0.6635, 0.8187], ["O", 0.7713, 0.9574, 0.8319], ["Ga", 0.1666, 0.1681, 0.9464], ["O", 0.682, 0.6499, 0.9176], ["Ta", 0.5041, 0.1835, 0.6648], ["O", 0.8432, 0.6752, 0.9646], ["O", 0.0028, 0.3663, 0.9119], ["O", 0.0647, 0.388, 0.8039], ["O", 0.8204, 0.6451, 0.6396], ["O", 0.5858, 0.7258, 0.7377], ["Ta", 0.2781, 0.8168, 0.6655], ["O", 0.9932, 0.4958, 0.6371], ["O", 0.833, 0.5237, 0.9202], ["O", 0.4711, 0.3797, 0.9063], ["Ta", 0.6558, 0.1456, 0.9393], ["O", 0.6965, 0.8421, 0.9622], ["O", 0.0987, 0.6928, 0.7505], ["Ta", 0.8735, 0.8844, 0.8097], ["O", 0.3206, 0.1708, 0.9638], ["O", 0.9768, 0.5413, 0.8573], ["Ga", 0.6759, 0.4489, 0.7096], ["O", 0.8159, 0.9317, 0.8941], ["O", 0.699, 0.8362, 0.6397], ["Ta", 0.7462, 0.0309, 0.8689], ["O", 0.8597, 0.5754, 0.8064], ["O", 0.373, 0.4296, 0.7344], ["O", 0.7326, 0.6402, 0.6944], ["O", 0.5073, 0.3256, 0.6894], ["O", 0.536, 0.9118, 0.8589], ["O", 0.9939, 0.998, 0.6387], ["Ta", 0.0338, 0.7003, 0.8313], ["O", 0.8266, 0.8568, 0.7686], ["O", 0.9608, 0.1844, 0.8563], ["O", 0.7908, 0.9044, 0.6972]]}, "definitions": "The barrier for holes is the channel's valence edge less the insulator's, and that for electrons is the insulator's conduction edge less the channel's. By our own rule, the glass's valence edge passes over one filled level for every 20 anions, which in oxides usually puts it 0.2 to 0.7 eV under the highest, and with nitrogen can put it further. Its conduction edge passes over up to as many empty levels that are spread over fewer than ten atoms.", "run_times": ["r²SCAN and HSE06 on the channel's crystal (8 atoms): 8 s on 16 vCPUs (Intel Xeon).", "melt, quench and vibrations of the glass with PET-MAD, 6 runs (99 atoms): 1,839 to 2,091 s each on 4 vCPUs (AMD EPYC).", "r²SCAN relaxation of the glass in the DFT code, 6 runs (99 atoms): 209 to 669 s each on 16 vCPUs (AMD EPYC, Intel Xeon).", "levels of the glass in the DFT code, once with HSE06 and twice with dielectric-dependent PBE0, 6 runs (99 atoms): 285 to 848 s each on 16 vCPUs (AMD EPYC).", "melt and quench of the insulator on the channel with PET-MAD, 10 runs (279 atoms): 1,300 to 1,886 s each on 16 vCPUs (AMD EPYC).", "r²SCAN relaxation of the stack in the DFT code, 10 runs (375 atoms): 225 to 409 s each on 16 vCPUs (AMD EPYC)."]}